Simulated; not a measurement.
{"formula": "NaTlNpCl6", "space_group": "P-31c", "property": "Mössbauer parameters", "of": {"nucleus": "237Np"}, "method": {"name": "r²SCAN", "program": "dft", "known_error": "In our tests its isomer shifts missed 6 measured ones by 6 mm/s on average, of a range of 92."}, "notes": ["The parameters are for atoms at rest. They are calculated with harder PAW data than usual. Velocities are for the γ ray of 59.54 keV. They are calculated without the U, on the structure and in the magnetic order that r²SCAN+U gave. The coupling is eQVzz, for the ground level's tabulated quadrupole moment Q of +3886 mb (Stone, IAEA, INDC(NDS)-0833, 2021).", "The isomer shift is against NpAl₂, from the density at the nucleus by a straight line that is fitted to the measured shifts of 6 sites. So few sites, of which only one is in a metal, make the known error itself unsure. The one of Np(VI) was missed by 16 mm/s when it was left out of the fit. We haven't compared this nucleus's calculated couplings with measured ones.", "Spin–orbit coupling is left out, which can move the gradients at and beside Tl and Np. In our tests it moved some heavy elements' by next to nothing, and Bi's in Bi₂Se₃ by over half.", "The gradients are those of the magnetic state, whose order, uneven filling of the orbitals or slight distortion can give a site a gradient or an asymmetry that the structure's symmetry forbids.", "The remaining notes are on the crystal's structure and ground state.", "The ground state's moments on neptunium are the spins alone, without the orbital moments that spin–orbit coupling brings. The real moments on neptunium, and their order, may be quite different, or they may vanish.", "With spin–orbit coupling a gap in r²SCAN+U is usually too narrow, so it needn't be nearer the real one than the gap without.", "r²SCAN+U can choose the wrong magnetic order, or give one to a crystal that really has none."], "caution": "The crystal's structure or ground state is in some doubt; see the notes after the results.", "values": {"sites": {"Np": {"isomer_shift_mm_per_s": -5, "quadrupole_coupling_mm_per_s": null}}}, "structure": {"cell": {"a": 7.098, "c": 13.499}, "sites": [["Na", "2c", "1/3", "2/3", 0.25], ["Tl", "2b", 0, 0, 0], ["Np", "2d", "2/3", "1/3", 0.25], ["Cl", "12i", 0.0195, 0.3757, 0.6389]], "relaxed_in": "r²SCAN+U (U = 1 eV on Np)", "starting_structure": "a calculated one from the Alexandria database"}, "ground_state": {"method": "r²SCAN+U", "program": "dft", "energy_above_hull_meV_per_atom": 7, "magnetic_order": "ferromagnetic", "kind_of_order_is_decided_in_this_method": false}, "notes_on_the_results": {"notes": ["At Np the calculation gives a quadrupole coupling eQVzz of +2.25 mm/s, from Vzz = +1.15 along c and η = 0, with Vzz in 10²¹ V/m².", "No quadrupole coupling is given as a value, since the f shell may be partly filled, and this calculation can't be relied on for which of its orbitals are filled.", "No hyperfine field is given, since at Np it usually comes mostly from the 5f electrons' orbital moment, which needs spin–orbit coupling.", "The remaining notes are on the crystal's structure and ground state.", "The magnetic order is undecided, since the lowest states are too close to rank with confidence. The spins lie 7.1 Å or more apart and hardly couple, so they would be paramagnetic at all but the lowest temperatures.", "The electrons with a U may settle in several states, and this is the lowest that a search found in this cell."]}, "run_times": {"this_property": ["r²SCAN single point (18 atoms, 32 k-points, spin-polarised): 67 s on 4 vCPUs (Intel Xeon).", "r²SCAN single point (18 atoms, 75 k-points, spin-polarised): 12 s on 16 vCPUs (AMD EPYC).", "r²SCAN single point with electric field gradients (18 atoms, 75 k-points, spin-polarised, 800 eV cutoff): 79 s on 16 vCPUs (Intel Xeon).", "Together these used 29 vCPU-minutes."]}}